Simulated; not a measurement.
{"formula": "FeScO2Cl2", "space_group": "Pmm2", "property": "band gap", "method": {"name": "HSE06, without phonons or spin–orbit coupling", "program": "dft", "known_error": "In our tests on 44 magnetic insulators of 3d metals, HSE06 missed the measured gap, mostly an edge of absorption, by 0.7 eV on average, and was usually too wide."}, "notes": ["Whether the gap is direct is judged in the zone of the magnetic cell, which is 4 times as large as the crystal's primitive cell and folds its bands.", "Excitations within a partly filled d shell can absorb light far below this gap.", "The remaining notes are on the crystal's structure and ground state.", "r²SCAN+U+rVV10 can choose the wrong magnetic order, or give one to a crystal that really has none."], "values": {"band_gap_eV": 3.43, "gap_type": "direct", "least_direct_gap_eV": 3.43, "sizes_of_the_largest_moments_within_atomic_spheres_μB": {"Fe": 3.98, "O": 0.19, "Cl": 0.17}}, "structure": {"cell": {"a": 3.381, "b": 3.876, "c": 7.979}, "sites": [["Fe", "1a", 0, 0, 0], ["Sc", "1d", 0.5, 0.5, 0.2306], ["O", "1b", 0, 0.5, 0.0675], ["O", "1c", 0.5, 0, 0.1538], ["Cl", "1b", 0, 0.5, 0.4594], ["Cl", "1c", 0.5, 0, 0.7878]], "relaxed_in": "r²SCAN+U+rVV10 (U = 2.5 eV on Fe)", "starting_structure": "a calculated one from the Open Quantum Materials Database"}, "ground_state": {"method": "r²SCAN+U+rVV10", "program": "dft", "energy_above_hull_meV_per_atom": 29, "band_gap_eV": 2.59, "magnetic_order": "antiferromagnetic"}, "run_times": {"this_property": ["HSE06 single point with band energies (24 atoms, 3×3×3 k-mesh, bands at 6 k-points, spin-polarised): 3.4 min on 16 vCPUs (Intel Xeon)."]}}